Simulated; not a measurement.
{"material": "ZnO with Mg on 16.7% of the cation sites, as a (0001) film at +2% biaxial strain", "wanted": "its permittivity, stiffness and piezoelectric constants", "series": ["ZnO with 8 Mg on cation sites, in a cell of 48 formula units, as a film: the strain changes", "ZnO with n Mg on cation sites, in a cell of 48 formula units, as a film at +2% strain: the number n changes"], "method": "Plane-wave PAW DFT in our DFT code, at 0 K, in a neutral periodic cell of 48 formula units, Zn40Mg8O48, with a smooth cutoff centred at 570 eV (510 in HSE06). Structures were searched with the learned potential PET-MAD, and relaxed on the forces of r²SCAN+rVV10. The cations are in one fixed quasi-random arrangement. The film is a bulk cell with no surfaces, whose plane is held at this strain from the same composition's stress-free wurtzite phase (positive is tensile). Its height is free. Values in r²SCAN, PBEsol and LDA are each relaxed again in that functional, on its own lattice. Gaps are between the last filled and the first empty level on four k-points that include Γ, after a search for lower electronic states, and HSE06's are on the r²SCAN+rVV10 structures. Optical permittivities and Born charges are by perturbation theory, on k-points that our DFT code refines. The ions' harmonic response, the stiffness and the Berry phases are by finite differences on a shifted 2×2×2 k-mesh.", "definitions": "Permittivities are relative and at fixed strain, stiffnesses are at fixed field, and piezoelectric constants are the proper ones. All are those of one domain, with no part from moving walls, hopping defects or a change of phase. Axis 3 is c, from a cation to the anion that it bonds along c, and the tensors are averaged about it. d33f = e33/C33 and e31f = e31 − e33·C13/C33 are a clamped film's, kt² = e33²/(e33² + ε₀·ε33·C33), and the sound speed is the longitudinal one at open circuit. Stiffnesses are the slopes of the stress in the strained state, and C13 is that of σ3. The effective polar frequency is that at which one vibration with all the Born charges' strength would give the ions' part of the permittivity. The shifts are means along axis 3, for a field or a strain along it, and linearity is tested only there. Coordinations are Hoppe's effective ones.", "known_errors": ["Mean errors of r²SCAN+rVV10 against measurements at room temperature, with marks that were set beforehand: undoped wurtzites' stiffness, 5% on 15 values (mark 10%); undoped wurtzites' piezoelectric constants, 17% on 6 values (mark 20%); undoped wurtzites' static permittivity, 8% on 5 values (mark 15%); d33 in wurtzite alloys other than AlScN, 57% on 4 values (mark 30%), which misses; their gain in d33, 37% on 6 changes with doping (mark 50%); wurtzites' optical permittivity, 12% on 11 values (mark 10%) and 37% on 5 changes with doping (mark 50%), which misses.", "For ZnO and its alloys alone, the sizes were off by these amounts: static permittivity +12 to +18% (2 values); constants e +9 to +43% (3 values); constants d +71 to +122% (2 values); stiffness −19 to +14% (5 values); optical permittivity +13 to +20% (7 values).", "Most alloys' measured values are films' or resonators', and laboratories differ by up to about half, so that error may not all be the method's. Strained films, GaN's piezoelectric constants and hosts other than AlN, GaN and ZnO weren't checked against measurements.", "Against denser k-meshes, in three alloys, the semilocal permittivities, stiffnesses and e33 moved by 0.2% at most, and the shears' e by under 2%.", "In 8 polar cells VASP, along our DFT code's patterns of shifts, differed on average by 12.6% in the ions' part of ε33, 1.2% in e33 and 0.3% in C33.", "In 12 nitride alloys, the standard deviation between two or three quasi-random arrangements was 0 to 8% in e33, 1 to 12% in d33f and 0 to 5% in ε33."], "phases": {"wurtzite": {"static_permittivity_33": {"r²SCAN+rVV10": 9.45, "r²SCAN": 9.52, "PBEsol": 10.43, "LDA": 9.79}, "static_permittivity_11": {"r²SCAN+rVV10": 8.24, "r²SCAN": 8.36, "PBEsol": 9.23, "LDA": 8.67}, "optical_permittivity_33": {"r²SCAN+rVV10": 4.03, "r²SCAN": 3.99, "PBEsol": 4.65, "LDA": 4.5}, "optical_permittivity_11": {"r²SCAN+rVV10": 4.01, "r²SCAN": 3.97, "PBEsol": 4.6, "LDA": 4.46}, "e33_C_per_m2": {"r²SCAN+rVV10": 1.74, "r²SCAN": 1.68, "PBEsol": 1.65, "LDA": 1.72}, "e31_C_per_m2": {"r²SCAN+rVV10": -0.54, "r²SCAN": -0.5, "PBEsol": -0.5, "LDA": -0.55}, "e15_C_per_m2": {"r²SCAN+rVV10": -0.42, "r²SCAN": -0.4, "PBEsol": -0.4, "LDA": -0.43}, "d33f_pm_per_V": {"r²SCAN+rVV10": 10.57, "r²SCAN": 10.16, "PBEsol": 10.13, "LDA": 9.7}, "e31f_C_per_m2": {"r²SCAN+rVV10": -1.68, "r²SCAN": -1.55, "PBEsol": -1.51, "LDA": -1.64}, "thickness_coupling_kt2_percent": {"r²SCAN+rVV10": 18.1, "r²SCAN": 16.9, "PBEsol": 15.3, "LDA": 16.1}, "C33_GPa": {"r²SCAN+rVV10": 165, "r²SCAN": 166, "PBEsol": 162, "LDA": 177}, "C11_GPa": {"r²SCAN+rVV10": 203, "r²SCAN": 201, "PBEsol": 193, "LDA": 211}, "C12_GPa": {"r²SCAN+rVV10": 120, "r²SCAN": 114, "PBEsol": 109, "LDA": 123}, "C13_GPa": {"r²SCAN+rVV10": 108, "r²SCAN": 104, "PBEsol": 100, "LDA": 112}, "C44_GPa": {"r²SCAN+rVV10": 45, "r²SCAN": 46, "PBEsol": 42, "LDA": 44}, "sound_speed_along_c_km_per_s": {"r²SCAN+rVV10": 6.22, "r²SCAN": 6.22, "PBEsol": 6.1, "LDA": 6.28}, "gap_eV": {"r²SCAN+rVV10": 1.64, "r²SCAN": 1.68, "PBEsol": 1.12, "LDA": 1.22, "HSE06": 2.96}, "lattice_constants_A": {"r²SCAN+rVV10": [3.296, 5.06], "r²SCAN": [3.306, 5.075], "PBEsol": [3.301, 5.084], "LDA": [3.259, 5.022]}, "what_explains_them_in_r²SCAN+rVV10": {"c_over_a": 1.535, "mean_u": 0.3928, "least_and_most_buckling_of_a_column_A": [0.54, 0.55], "volume_per_cation_site_A3": 23.81, "density_g_per_cm3": 5.199, "by_element": {"Zn": {"coordination": 4.0, "bond_A": 1.982, "bader_charge_e": 1.28, "born_charge_11_33_e": [2.08, 2.09], "shift_against_O_pm_per_MV_per_cm": 0.34, "shift_against_O_pm_per_percent_of_strain": 1.55}, "Mg": {"coordination": 4.0, "bond_A": 1.975, "bader_charge_e": 1.74, "born_charge_11_33_e": [1.9, 2.01], "shift_against_O_pm_per_MV_per_cm": 0.32, "shift_against_O_pm_per_percent_of_strain": 1.88}, "O": {"coordination": 4.0, "bond_A": 1.981, "bader_charge_e": -1.36, "born_charge_11_33_e": [-2.05, -2.08]}}, "mean_stress_in_the_plane_GPa": 4.0, "effective_polar_frequency_11_33_per_cm": [409, 368], "ions'_part_of_the_permittivity_33": {"linear": 5.42, "between fields of ±1 MV/cm": 5.42}, "with_the_ions_clamped": {"e33_C_per_m2": -0.52, "C33_GPa": 273}, "ions'_part_of_e33_C_per_m2": {"linear": 2.26, "between strains of ±0.5%": 2.26}}}}, "changes": {"from": "ZnO with Mg on 16.7% of the cation sites, as a (0001) film at 0% biaxial strain", "the wurtzite phase's static permittivity along c": {"r²SCAN+rVV10": 0.65, "r²SCAN": 0.6, "PBEsol": 0.64, "LDA": 0.62, "methods_agree_on_the_sign": "yes"}, "the wurtzite phase's e33, in C/m²": {"r²SCAN+rVV10": 0.37, "r²SCAN": 0.37, "PBEsol": 0.35, "LDA": 0.35, "methods_agree_on_the_sign": "yes"}, "the wurtzite phase's d33 with its plane clamped, in pm/V": {"r²SCAN+rVV10": 4.04, "r²SCAN": 3.89, "PBEsol": 3.75, "LDA": 3.56, "methods_agree_on_the_sign": "yes"}, "the wurtzite phase's thickness coupling kt², in %": {"r²SCAN+rVV10": 7.8, "r²SCAN": 7.4, "PBEsol": 6.6, "LDA": 6.7, "methods_agree_on_the_sign": "yes"}, "the wurtzite phase's C33, in GPa": {"r²SCAN+rVV10": -46, "r²SCAN": -44, "PBEsol": -42, "LDA": -46, "methods_agree_on_the_sign": "yes"}}, "r²SCAN+rVV10_structure_of_the_wurtzite_phase": {"cell_A": [[9.889, 0.0, 0.0], [0.0, 11.418, 0.0], [0.0, 0.0, 10.12]], "fractional_positions": {"Zn": "0.0000 0.9998 0.9991; 0.1667 0.2498 0.9992; 0.9995 0.1665 0.2497; 0.1659 0.4166 0.2497; 0.9996 0.9996 0.4995; 0.1665 0.2503 0.4997; 0.0002 0.1674 0.7493; 0.1689 0.4173 0.7496; 0.0015 0.5005 0.0000; 0.1660 0.7504 0.0001; 0.0001 0.6673 0.2497; 0.1647 0.9165 0.2498; 0.9990 0.4988 0.5000; 0.1659 0.7507 0.5002; 0.0000 0.6670 0.7487; 0.1667 0.9171 0.7497; 0.3332 0.9999 0.0019; 0.5006 0.2507 0.0002; 0.3332 0.1681 0.2500; 0.5018 0.4162 0.2520; 0.5002 0.2493 0.4996; 0.3339 0.1651 0.7501; 0.3342 0.4991 0.0036; 0.4984 0.7512 0.0006; 0.5018 0.9163 0.2504; 0.5008 0.7499 0.5008; 0.4985 0.9159 0.7500; 0.8329 0.2490 0.9997; 0.6675 0.1650 0.2503; 0.6669 0.9991 0.5017; 0.8333 0.2505 0.5003; 0.6663 0.1674 0.7496; 0.8338 0.4177 0.7518; 0.6650 0.4995 0.0009; 0.8350 0.7507 0.0000; 0.8332 0.9166 0.2499; 0.6687 0.5004 0.5012; 0.8325 0.7493 0.4997; 0.6670 0.6670 0.7515; 0.8346 0.9162 0.7499", "Mg": "0.3332 0.0001 0.4980; 0.4992 0.4163 0.7487; 0.3327 0.6689 0.2502; 0.3322 0.5001 0.4988; 0.3323 0.6660 0.7508; 0.6665 0.9999 0.9980; 0.8331 0.4160 0.2480; 0.6663 0.6672 0.2480", "O": "0.9994 0.0003 0.1956; 0.1662 0.2501 0.1957; 0.9998 0.1666 0.4464; 0.1663 0.4166 0.4463; 0.0001 0.0005 0.6960; 0.1674 0.2500 0.6966; 0.0001 0.1666 0.9458; 0.1678 0.4168 0.9465; 0.9995 0.5002 0.1963; 0.1664 0.7503 0.1962; 0.9997 0.6661 0.4466; 0.1664 0.9170 0.4462; 0.0005 0.4997 0.6967; 0.1670 0.7502 0.6969; 0.0003 0.6667 0.9453; 0.1671 0.9170 0.9463; 0.3333 0.0001 0.1990; 0.5008 0.2501 0.1968; 0.3332 0.1666 0.4462; 0.5002 0.4170 0.4494; 0.3331 0.9995 0.6932; 0.4997 0.2499 0.6964; 0.3338 0.1663 0.9468; 0.4993 0.4167 0.9441; 0.3341 0.5009 0.2004; 0.4995 0.7500 0.1969; 0.3330 0.6668 0.4459; 0.5002 0.9167 0.4471; 0.3343 0.5008 0.6939; 0.4993 0.7490 0.6975; 0.3328 0.6658 0.9467; 0.4995 0.9172 0.9464; 0.6669 0.9995 0.1933; 0.8331 0.2496 0.1962; 0.6671 0.1657 0.4468; 0.8332 0.4163 0.4434; 0.6666 0.9997 0.6988; 0.8333 0.2510 0.6966; 0.6664 0.1664 0.9462; 0.8335 0.4168 0.9488; 0.6670 0.5003 0.1971; 0.8332 0.7500 0.1964; 0.6665 0.6664 0.4436; 0.8330 0.9163 0.4463; 0.6667 0.5001 0.6977; 0.8330 0.7498 0.6960; 0.6665 0.6672 0.9488; 0.8333 0.9169 0.9461"}}, "run_times": ["one phase's search with PET-MAD, and its r²SCAN+rVV10 relaxations in our DFT code (96 atoms): 92 s on 4 vCPUs (AMD EPYC).", "one phase's search with PET-MAD, and its r²SCAN+rVV10 relaxations in our DFT code (96 atoms): 80 s on 8 vCPUs (AMD EPYC).", "one phase's r²SCAN+rVV10 relaxations in our DFT code as a clamped film, with starts and steps from PET-MAD (96 atoms): 123 s on 8 vCPUs (AMD EPYC).", "r²SCAN+rVV10 relaxations and responses to fields and strains, for 1 phase, in our DFT code (96 atoms): 114 s on one H200.", "the phases relaxed again in r²SCAN, in our DFT code, with steps from PET-MAD (96 atoms): 81 s on 8 vCPUs (AMD EPYC).", "r²SCAN relaxations and responses to fields and strains, for 1 phase, in our DFT code (96 atoms): 74 s on one H200.", "the phases relaxed again in PBEsol, in our DFT code, with steps from PET-MAD (96 atoms): 66 s on 8 vCPUs (AMD EPYC).", "PBEsol relaxations and responses to fields and strains, for 1 phase, in our DFT code (96 atoms): 80 s on one H200.", "the phases relaxed again in LDA, in our DFT code, with steps from PET-MAD (96 atoms): 82 s on 8 vCPUs (AMD EPYC).", "LDA relaxations and responses to fields and strains, for 1 phase, in our DFT code (96 atoms): 57 s on one H200.", "HSE06 single points in our DFT code, with a search for lower electronic states (96 atoms): 14 s on one H200."]}